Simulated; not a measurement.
{"formula": "Ca2La3Mg2", "space_group": "Cmmm", "property": "orbital make-up of the electronic states", "method": {"name": "r²SCAN, with Löwdin's projections of the states", "program": "our DFT code", "known_error": "In our tests on 61 crystals, our DFT code and VASP agreed within 0.05 eV on a centre and 1 point on a share nine times in ten, but another choice of orbitals often changes a share by 10 to 60% of itself, and typically moves a centre by 0.1 eV, or by 0.3 for an early metal's d and 0.7 for a metal's p."}, "notes": ["Our DFT code projects the states on free atoms' orbitals, made orthogonal by Löwdin's method, and our own script averages over energy, so counts and shares are approximate.", "A shell's centre is the mean energy of the middle 80% of its filled states, over all its element's atoms, and its marks are the means around their 10% and 90% points. Its count includes its share of the bonds, so a formally empty shell has one too.", "Energies are from the Fermi level, and states are counted down to −12 eV, or −17 for La 5d. A shell may have gaps between its marks, so its centre is a mean and needn't be a level. Weight in a distant band can pull a mark far out, and the centre too.", "Densities of states are of both spins, and are converged to about 5%, except beside narrow peaks and in dips. Those at the Fermi level are averaged over about 0.1 eV, so beside a steep edge they take in its tail.", "The rest of the states lies in shells that aren't named, such as most elements' outer s, or in no orbital, as between the atoms. Most metals' empty p shells aren't projected on, so their neighbours' counts and shares take in part of that weight.", "The empty d shell of Ca is projected on for the shares, and not for the counts.", "The d shells of Ca and La are wide enough to take in part of the neighbours' states, so their weight in the filled states and at the Fermi level can be too high.", "The f shell of La is empty in the free atom, so its count is mixed in from other states, and its weight in the filled states and at the Fermi level depends much on the projection."], "values": {"filled_shells": {"La 5d": {"electrons_per_atom": 2.5, "centre_eV": -0.95, "lower_mark_eV": -2.1, "upper_mark_eV": -0.2}, "La 4f": {"electrons_per_atom": 0.1, "centre_eV": -0.6, "lower_mark_eV": -1.4, "upper_mark_eV": -0.1}}, "states_at_the_fermi_level_per_eV_per_atom": 1.04, "mean_states_per_eV_per_atom_in_ranges_from_the_fermi_level": {"−1.5 to 0 eV": 1.01, "−0.3 to 0 eV": 1.05, "0 to 0.3 eV": 0.98, "0 to 1.5 eV": 1.21}, "shares_at_the_fermi_level_percent": {"La 5d": 50, "Ca 3d": 22, "La 4f": 5, "the rest": 23}, "states_at_the_fermi_level_per_eV_per_atom_of_its_element": {"Ca 3d": 0.81, "La 5d": 1.21, "La 4f": 0.12}}, "structure": {"cell": {"a": 3.871, "b": 34.101, "c": 3.781}, "sites": [["Ca", "4i", 0, 0.2009, 0], ["La", "2c", 0.5, 0, 0.5], ["La", "4i", 0, 0.076, 0], ["Mg", "4j", 0, 0.3604, 0.5]], "relaxed_in": "r²SCAN", "starting_structure": "a calculated one from the Alexandria database"}, "ground_state": {"method": "r²SCAN", "program": "our DFT code", "energy_above_hull_meV_per_atom": null, "magnetic_order": "antiferromagnetic"}, "notes_on_the_results": {"notes": ["Within 1.5 eV of the Fermi level the density of states, per eV and atom and averaged over about 0.1 eV, is highest (2.32) at the upper end of that range. Within 1.5 eV of the Fermi level it is lowest (0.77) at −1.40 eV.", "The remaining notes are on the crystal's structure and ground state.", "The spin density's absolute value adds up to 2.19 μB per formula unit, and the moments within atomic spheres, without their signs, to 0.62. Before it's relaxed, this state lies 6.2 meV per atom below the one without spin. Another pattern of the spins is too close in energy to rank, so the pattern is in doubt, and with it the bands near the Fermi level. DFT often gives a metal weak moments that the real one lacks, so this one's may not be real.", "The energy above the hull has no value, since the competing phases weren't searched for spins that no one atom holds, which could lower them too. The crystal's state without spin lies at least 70 meV per atom above the hull, by our list of measured and predicted phases in the same method, and perhaps much more.", "In a separate calculation of its elastic constants, without spin, a strained cell relaxed to 11 meV per atom below this state, so the crystal would distort."]}, "run_times": {"this_property": ["Our DFT code, r²SCAN single point with density of states, 4 runs (7 atoms, 9×9×9 k-mesh, 17×17×17 k-mesh for the density of states, spin-polarised): 7.3 to 16 min each on 16 vCPUs (Intel Xeon), summing to 45 min.", "Of these, the runs added for the analysis of the shells (methods run: r²SCAN) used 5.8 vCPU-hours.", "Of these, the runs added for the analysis of the Fermi level (methods run: r²SCAN) used 6.3 vCPU-hours.", "A calculation may also rest on runs that weren't added for it."]}}